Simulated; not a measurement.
{"formula": "TlNpO3(TeO3)", "space_group": "P1", "property": "effective masses", "method": {"name": "r²SCAN without spin–orbit coupling or phonons, as the bare bands' conductivity masses, averaged over each edge's carriers at 300 K", "program": "The DFT code and BoltzTraP2 26.3.1"}, "notes": ["A carrier's mass is the harmonic mean over directions.", "The distance to the next band is the least at one k-point, among the states within 0.1 eV of the edge.", "A density-of-states mass gives the effective density of states at 300 K, and can lie under the conductivity mass where a band isn't parabolic.", "Values are capped at 50 mₑ. A heavier mass is only rough, and the interpolation's noise can make it far too light.", "In reality an actinide's 5f bands are much changed by spin–orbit coupling and by correlation, which are left out, so the figures for any edge that is made of them are only a rough guide.", "Coordinates of k are in the reciprocal axes of the conventional cell.", "The remaining notes are on the crystal's structure and ground state.", "Where empty 5f levels set the gap, that in r²SCAN can be far narrower than a hybrid functional's, and we haven't tested it against measurement.", "With spin–orbit coupling a gap in r²SCAN is usually too narrow, so it needn't be nearer the real one than the gap without."], "caution": "Some of these results are doubtful; see the notes after them.", "values": {"electron_mass_mₑ": "over 50", "electron_masses_by_direction_mₑ": {"at 23° from [110]": "over 50", "at 15° from [1−10]": "over 50", "at 7° from the normal to the ab plane": "over 50"}, "electron_density_of_states_mass_mₑ": 45, "effective_density_of_conduction_states_at_300_K_per_cm3": 7.5e+21, "conduction_bottom_at": "zone-boundary point k = (0.5, 0, 0.5)", "distance_to_the_next_conduction_band_eV": 0.5, "hole_mass_mₑ": 2.3, "hole_masses_by_direction_mₑ": {"at 25° from the normal to the ab plane": 1.2, "at 24° from [11−1]": 3.2, "at 17° from b": 6.2}, "hole_density_of_states_mass_mₑ": 5.2, "effective_density_of_valence_states_at_300_K_per_cm3": 2.9e+20, "valence_top_at": "near k = (−0.38, 0.31, 0.56)", "distance_to_the_next_valence_band_eV": 0.46}, "structure": {"cell": {"a": 5.273, "b": 5.991, "c": 5.976, "alpha": 65.12, "beta": 88.05, "gamma": 89.71}, "sites": [["Tl", "1a", 0, 0, 0], ["Np", "1a", 0.4706, 0.3294, 0.3092], ["Te", "1a", 0.4761, 0.6873, 0.5862], ["O", "1a", 0.239, 0.5066, 0.0885], ["O", "1a", 0.2643, 0.9537, 0.4096], ["O", "1a", 0.2736, 0.4201, 0.5899], ["O", "1a", 0.6639, 0.6786, 0.3144], ["O", "1a", 0.6841, 0.1355, 0.542], ["O", "1a", 0.6705, 0.3084, 0.0499]], "relaxed_in": "r²SCAN", "starting_structure": "a calculated one from the Alexandria database"}, "ground_state": {"method": "r²SCAN", "program": "dft", "energy_above_hull_meV_per_atom": 152, "magnetic_order": "none"}, "notes_on_the_results": {"notes": ["The conduction band comes within 0.02 eV of its bottom at a point near k = (−0.38, 0.31, 0.56) too.", "Electrons, whose edge lies at the zone-boundary point k = (0.5, 0, 0.5): 230 mₑ at 23° from [110], 430 at 15° from [1−10] and 600 at 7° from the normal to the ab plane, with a harmonic mean of 360. Their band comes within 0.02 eV of that edge at a point near k = (−0.38, 0.31, 0.56), where the gap counts as direct. Their density-of-states mass, with all bands and valleys, is 44.6 mₑ. At the edge's own wavevector, the next band lies 0.51 eV higher. Among the states within 0.1 eV of the edge, that vertical distance falls to about 0.50 eV.", "The gap of these bands, 1.25 eV, is well under HSE06's with spin–orbit coupling, 2.31, so their edges may be other states than the real ones, or have other shapes."], "on_the_method": {"known_error": "We have no test on bands as narrow as its electrons', whose masses depend strongly on the functional, and whose real carriers often hop as small polarons."}}, "run_times": {"this_property": ["r²SCAN single point with band energies, 5 runs (9 atoms, 60 k-points): from 9 s (bands at 263 k-points) to 32 s (bands at 320 k-points) on 16 vCPUs, summing to 99 s.", "r²SCAN single point with band energies (9 atoms, 60 k-points, bands at 2 k-points): 26 s on 4 vCPUs (Intel Xeon).", "BoltzTraP2, band interpolation and Boltzmann transport (9 atoms, 3 bands, 682 irreducible k-points): 13 s on 4 vCPUs (AMD EPYC).", "Together these used 29 vCPU-minutes."]}}